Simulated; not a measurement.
{"formula": "Ca2HfZrN4", "space_group": "P2/m", "property": "orbital make-up of the electronic states", "method": {"name": "r²SCAN, with Löwdin's projections of the states", "program": "our DFT code", "known_error": "In our tests on 61 crystals, our DFT code and VASP agreed within 0.05 eV on a centre and 1 point on a share nine times in ten, but another choice of orbitals often changes a share by 10 to 60% of itself, and typically moves a centre by 0.1 eV, or by 0.3 for an early metal's d and 0.7 for a metal's p."}, "notes": ["Our DFT code projects the states on free atoms' orbitals, made orthogonal by Löwdin's method, and our own script averages over energy, so counts and shares are approximate.", "A shell's centre is the mean energy of the middle 80% of its filled states, over all its element's atoms, and its marks are the means around their 10% and 90% points. Its count includes its share of the bonds, so a formally empty shell has one too.", "What a shell has below the lowest energy that is counted, as in the 2s bands of N, O and F, is left out, so its count can be short.", "Energies are from the valence-band top, and states are counted down to −12 eV. A shell may have gaps between its marks, so its centre is a mean and needn't be a level. Weight in a distant band can pull a mark far out, and the centre too.", "The shares of the highest filled and the lowest empty state are means over any states that are degenerate with them. Those within 0.3 eV can differ, since a flatter band nearby can outweigh that state.", "The rest of the states lies in shells that aren't named, such as most elements' outer s, or in no orbital, as between the atoms. Most metals' empty p shells aren't projected on, so their neighbours' counts and shares take in part of that weight.", "The empty d shell of Ca is projected on for the shares, and not for the counts.", "The d shell of Ca is wide enough to take in part of the neighbours' states, so its weight in the filled states can be too high.", "These states are calculated without spin–orbit coupling, which would split Hf 5d."], "values": {"filled_shells": {"Hf 5d": {"electrons_per_atom": 2.0, "centre_eV": -2.87, "lower_mark_eV": -4.1, "upper_mark_eV": -1.7}, "Zr 4d": {"electrons_per_atom": 2.1, "centre_eV": -2.87, "lower_mark_eV": -4.1, "upper_mark_eV": -1.6}, "N 2p": {"electrons_per_atom": 4.4, "centre_eV": -2.23, "lower_mark_eV": -3.8, "upper_mark_eV": -0.9}}, "shares_within_0.3_eV_of_the_valence_band_top_percent": {"N 2p": 92, "Ca 3d": 2, "Zr 4d": 2, "Hf 5d": 1, "the rest": 3}, "shares_within_0.3_eV_of_the_conduction_band_bottom_percent": {"Ca 3d": 39, "Zr 4d": 28, "Hf 5d": 21, "N 2p": 10, "the rest": 2}, "shares_of_the_highest_filled_state_percent": {"N 2p": 97, "the rest": 3}, "shares_of_the_lowest_empty_state_percent": {"Ca 3d": 42, "Zr 4d": 33, "Hf 5d": 18, "N 2p": 5, "the rest": 2}}, "structure": {"cell": {"a": 5.706, "b": 3.294, "c": 5.904, "beta": 108.8}, "sites": [["Ca", "1a", 0, 0, 0], ["Ca", "1e", 0.5, 0.5, 0], ["Hf", "1f", 0, 0.5, 0.5], ["Zr", "1g", 0.5, 0, 0.5], ["N", "2m", 0.236, 0, 0.7137], ["N", "2n", 0.26, 0.5, 0.2859]], "relaxed_in": "r²SCAN", "starting_structure": "a calculated one from the Alexandria database"}, "ground_state": {"method": "r²SCAN", "program": "our DFT code", "energy_above_hull_meV_per_atom": 1, "magnetic_order": "none"}, "notes_on_the_results": {"notes": ["The remaining notes are on the crystal's structure and ground state.", "At its size, the gap in r²SCAN is typically 20 to 40% too narrow, by our tests, and can be under half the real one."]}, "run_times": {"this_property": ["Our DFT code, r²SCAN single point with density of states, 2 runs (8 atoms, 324 k-points, 1,700-point k-mesh for the density of states): 18 to 19 s each on 16 vCPUs (AMD EPYC).", "Of these, the runs added for the analysis of the shells (methods run: r²SCAN) used 4.8 vCPU-minutes.", "Of these, the runs added for the analysis of the band edges (methods run: r²SCAN) used 5.1 vCPU-minutes.", "A calculation may also rest on runs that weren't added for it."]}}